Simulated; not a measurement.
{"formula": "ScZn4Ga", "space_group": "P6/mmm", "property": "Bader charges", "method": {"name": "r²SCAN, with Bader's analysis of the density", "program": "our DFT code", "known_error": "In our tests on over 100 crystals, our DFT code's and VASP's mean charges of an element differed by 0.01 e in the median, and by about 0.3 e at most, in perchlorates, where our DFT code's match a calculation with all the electrons."}, "notes": ["A Bader charge is not an oxidation state: in a salt it's usually smaller, and in an alloy it also counts how the atoms share the space.", "Our own script averages the atoms' charges, and gives any maximum of the density on a bond between two like atoms of a non-metal or metalloid to those atoms.", "Electrons between the atoms, as in an electride, count as an atom's unless the density has a maximum there."], "structure": {"cell": {"a": 4.368, "c": 5.808}, "sites": [["Sc", "1a", 0, 0, 0], ["Zn", "4h", "1/3", "2/3", 0.2398], ["Ga", "1b", 0, 0, 0.5]], "relaxed_in": "r²SCAN", "starting_structure": "a calculated one from the Alexandria database"}, "values": {"mean_charges_e": {"Sc": 1.46, "Zn": -0.31, "Ga": -0.21}, "mean_basin_volumes_Å3": {"Sc": 11.1, "Zn": 16.5, "Ga": 18.7}}, "ground_state": {"method": "r²SCAN", "program": "our DFT code", "energy_above_hull_meV_per_atom": 98, "magnetic_order": "none"}, "run_times": {"this_property": ["Our DFT code, r²SCAN single point with Bader charges (6 atoms, 1,089 k-points): 12 s on 4 vCPUs (AMD EPYC)."]}}